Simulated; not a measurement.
{"material": "amorphous Si₆₆Ge₃₄ oxide", "family": "silicate glasses and oxynitrides", "design": {"base": "Si", "second": "Ge", "second_percent": 34, "third": null, "third_percent": 0, "fourth": null, "fourth_percent": 0, "nitrogen": 0}, "nominal_atomic_percent": {"Ge": 11.33, "O": 66.67, "Si": 22.0}, "method": "One cell of this glass, which learned potentials quenched from the melt and DFT then relaxed. One cell's values scatter about the glass's. Springs kept the hot anions from pairing. So fast a quench leaves more disorder than a real glass has, and the composition may really crystallise or unmix. VASP then calculated the cells in r²SCAN+rVV10 at one k-point, without spin. A cell counts as relaxed if no force is over 0.15 eV/Å. A learned potential proposes how the ions follow a strain or a field, and directions in which it slides are pinned. That can leave one cell's modulus a fifth too high. The moduli are Voigt's averages, an upper bound. Neighbours are counted within 1.32 times the cation's usual distance to its three nearest anions, and their means are over the cations. The mean bond length averages each kind of bond's median. The formation energy is from the elements' crystals and molecules, whose runs had their own cutoff and k-meshes, with no correction. The electrons' responses are plain r²SCAN's. The spectrum is of independent electrons on a finer mesh, with the empty bands raised by HSE06's shift. Tauc's line is fitted where α is 30,000 to 200,000 per cm, and no gap is given where it ends well below the cells' lowest transitions. The index is at 633 nm, from ε∞ in a finite field, with that spectrum's dispersion.", "check_against_measurements": {"summary": "Against measurements on dense films and bulk glasses of oxides and oxynitrides, this method's mean error, and its root-mean-square error in a change, were: density 1% low and 5% (45 cases); Young's modulus 18% low and 21% (29 cases); index 1% high and 3% (34 cases); dielectric constant κ 3% low and 37% (76 cases); Tauc gap 13% low and 23% (31 cases, and 1 with no value). Over amorphous materials of all sorts, they were 1% high and 2% for 50 bond lengths, and 1% high and 13% for 53 coordination numbers. No formation energy or thermal conductivity was compared.", "properties": {"density": {"bar": "met", "least_change_taken_as_resolved": "12%"}, "Young's modulus": {"bar": "missed, with an error in a change of 21% (23% among films), against a bar of 11% and 64% for predicting no change", "least_change_taken_as_resolved": "26%"}, "refractive index": {"bar": "missed, with an error in a change of 4.1% among films, against a bar of 3.5% and 19% for predicting no change", "least_change_taken_as_resolved": "7%"}, "dielectric constant κ": {"bar": "missed, with an error in a change of 37% (45% among films), against a bar of 15% and 90% for predicting no change", "least_change_taken_as_resolved": "57%"}, "Tauc gap": {"bar": "missed, with an error in a change of 23%, against a bar of 9% and 39% for predicting no change", "least_change_taken_as_resolved": "26%"}, "mean bond length": {"bar": "missed, with an error in a change of 2.7% among films, against a bar of 2% and 22% for predicting no change", "least_change_taken_as_resolved": "4%"}, "mean coordination number": {"bar": "missed, with an error in a change of 13% (15% among films), against a bar of 10% and 69% for predicting no change", "least_change_taken_as_resolved": "17%"}}}, "atoms_in_the_cell": {"Ge": 11, "O": 66, "Si": 22}, "density_g_per_cm3": 2.745, "youngs_modulus_gpa": 57.765, "mean_coordination": 4.0, "mean_bond_length_angstrom": 1.657, "formation_energy_ev_per_atom": -2.541, "static_dielectric_constant": 4.595, "refractive_index": 1.525, "tauc_gap_ev": 5.597, "bulk_modulus_gpa": 36.295, "shear_modulus_gpa": 23.392, "electronic_dielectric_constant": 2.292, "hse06_gap_between_levels_at_gamma_ev": 3.296, "failures": [], "structure_from_the_learned_potential": {"cubic_cell_side_angstrom": 11.472, "positions_angstrom": {"Ge": [[1.027, 0.956, 3.03], [7.3, 1.149, 9.778], [10.391, 7.562, 1.508], [8.361, 1.25, 1.313], [9.804, 5.344, 8.763], [7.502, 7.307, 5.151], [5.742, 11.017, 0.683], [0.678, 8.713, 8.277], [3.472, 8.315, 3.587], [5.284, 10.364, 9.149], [3.013, 10.729, 7.022]], "O": [[4.133, 11.309, 8.316], [2.737, 0.887, 3.147], [1.915, 9.875, 8.13], [8.414, 4.628, 7.993], [9.149, 2.618, 0.623], [10.47, 7.194, 11.285], [2.254, 5.28, 6.372], [0.41, 4.254, 0.804], [9.188, 7.682, 5.151], [4.959, 9.154, 3.871], [0.763, 1.752, 1.505], [11.352, 5.243, 7.952], [0.153, 1.669, 4.332], [4.979, 0.102, 2.091], [6.84, 9.751, 1.073], [4.743, 10.57, 10.839], [5.934, 11.109, 5.449], [5.61, 8.784, 8.544], [9.076, 11.147, 1.134], [0.127, 3.702, 5.955], [6.741, 6.656, 3.705], [9.381, 7.035, 9.018], [6.392, 6.347, 8.652], [2.349, 2.755, 11.047], [6.251, 2.351, 9.22], [0.148, 4.075, 3.389], [9.425, 3.132, 4.489], [7.244, 5.943, 6.166], [11.417, 6.277, 5.505], [4.392, 6.728, 7.019], [8.987, 8.547, 1.889], [0.172, 10.935, 2.918], [1.446, 7.247, 8.87], [6.939, 11.061, 9.154], [3.666, 7.395, 2.118], [3.084, 4.91, 1.394], [5.862, 4.141, 7.41], [4.306, 2.611, 1.836], [10.231, 5.978, 2.216], [2.186, 6.996, 11.444], [6.645, 8.666, 5.799], [11.32, 2.287, 10.611], [4.006, 7.114, 9.607], [2.244, 9.485, 3.287], [5.0, 1.739, 4.175], [9.76, 4.329, 10.19], [0.261, 8.64, 1.731], [5.534, 4.923, 2.17], [4.632, 5.285, 4.759], [2.919, 7.262, 4.86], [5.121, 1.769, 6.819], [11.395, 8.653, 4.305], [2.407, 0.325, 5.912], [3.827, 3.035, 8.788], [4.081, 9.447, 6.32], [7.808, 1.727, 2.858], [8.757, 9.124, 10.8], [11.132, 8.462, 6.89], [4.666, 4.0, 11.126], [10.973, 9.154, 9.492], [2.488, 5.006, 9.77], [8.932, 1.699, 9.677], [7.32, 1.827, 5.399], [1.248, 6.254, 2.35], [6.975, 4.019, 4.053], [6.905, 0.962, 0.154]], "Si": [[4.468, 4.108, 1.276], [9.882, 8.142, 10.114], [8.439, 9.644, 0.839], [0.132, 5.088, 2.172], [2.568, 6.435, 1.434], [5.809, 1.231, 5.473], [9.792, 2.772, 10.582], [10.774, 7.763, 5.485], [4.22, 1.352, 2.827], [5.938, 5.223, 3.728], [0.605, 5.154, 6.475], [2.501, 6.615, 9.903], [11.042, 3.141, 4.562], [5.233, 2.801, 8.034], [7.906, 2.72, 4.189], [3.568, 6.087, 5.765], [0.897, 2.778, 0.286], [6.99, 5.277, 7.589], [0.65, 9.416, 3.101], [3.344, 3.702, 10.179], [5.068, 7.259, 8.409], [5.382, 9.6, 5.384]]}}, "structure_relaxed_by_dft": {"cubic_cell_side_angstrom": 11.436, "positions_angstrom": {"Ge": [[0.978, 0.957, 3.007], [7.248, 1.15, 9.769], [10.372, 7.534, 1.467], [8.342, 1.265, 1.33], [9.768, 5.344, 8.737], [7.503, 7.292, 5.131], [5.701, 10.98, 0.716], [0.67, 8.706, 8.244], [3.497, 8.284, 3.583], [5.244, 10.327, 9.127], [3.014, 10.71, 6.961]], "O": [[4.109, 11.293, 8.295], [2.684, 1.076, 3.1], [1.94, 9.825, 8.086], [8.4, 4.598, 7.949], [9.116, 2.641, 0.638], [10.443, 7.186, 11.203], [2.268, 5.259, 6.369], [0.42, 4.243, 0.808], [9.193, 7.638, 5.101], [4.993, 9.102, 3.871], [0.647, 1.712, 1.468], [11.319, 5.216, 7.935], [0.046, 1.621, 4.298], [4.894, 0.056, 2.124], [6.82, 9.733, 1.117], [4.715, 10.528, 10.824], [5.945, 11.088, 5.41], [5.591, 8.736, 8.56], [9.054, 11.126, 1.124], [0.179, 3.644, 5.956], [6.735, 6.661, 3.683], [9.34, 7.041, 8.942], [6.375, 6.295, 8.652], [2.343, 2.715, 11.039], [6.163, 2.336, 9.232], [0.146, 4.031, 3.389], [9.38, 3.191, 4.536], [7.213, 5.934, 6.148], [11.392, 6.206, 5.473], [4.41, 6.698, 6.995], [8.988, 8.531, 1.89], [0.186, 10.868, 2.899], [1.388, 7.238, 8.896], [6.906, 11.019, 9.146], [3.698, 7.316, 2.146], [3.077, 4.833, 1.453], [5.84, 4.106, 7.378], [4.439, 2.578, 1.761], [10.202, 5.954, 2.191], [2.187, 6.932, 0.017], [6.685, 8.662, 5.803], [11.268, 2.326, 10.532], [3.965, 7.044, 9.578], [2.29, 9.461, 3.225], [4.984, 1.76, 4.158], [9.69, 4.369, 10.189], [0.301, 8.59, 1.675], [5.551, 4.941, 2.118], [4.614, 5.292, 4.711], [2.908, 7.27, 4.874], [5.074, 1.745, 6.802], [11.423, 8.561, 4.246], [2.433, 0.297, 5.8], [3.767, 3.034, 8.74], [4.12, 9.415, 6.327], [7.809, 1.727, 2.889], [8.704, 9.103, 10.766], [11.126, 8.41, 6.837], [4.624, 4.043, 11.05], [10.899, 9.178, 9.419], [2.397, 4.969, 9.745], [8.868, 1.733, 9.655], [7.286, 1.861, 5.42], [1.263, 6.212, 2.403], [6.941, 4.025, 4.028], [6.861, 0.974, 0.189]], "Si": [[4.491, 4.097, 1.244], [9.828, 8.145, 10.05], [8.413, 9.622, 0.846], [0.135, 5.06, 2.185], [2.578, 6.369, 1.474], [5.782, 1.24, 5.457], [9.737, 2.802, 10.552], [10.777, 7.704, 5.435], [4.21, 1.378, 2.807], [5.925, 5.235, 3.685], [0.624, 5.11, 6.469], [2.453, 6.577, 9.898], [10.994, 3.118, 4.574], [5.181, 2.782, 8.011], [7.878, 2.74, 4.206], [3.568, 6.075, 5.749], [0.869, 2.759, 0.276], [6.967, 5.244, 7.563], [0.692, 9.357, 3.05], [3.29, 3.685, 10.139], [5.053, 7.213, 8.407], [5.408, 9.575, 5.379]]}}, "run_times": ["melt and quench on the learned potential PET-MAD-S 1.6 (with VASP's single points, to correct its pressure), 3 runs (99 atoms): 7,002 to 11,638 s each on 4 vCPUs (AMD EPYC).", "r²SCAN+rVV10 relaxation in VASP, 6 runs (99 to 102 atoms): 489 to 2,331 s each on 16 vCPUs (AMD EPYC, Intel Xeon).", "r²SCAN response to a field in VASP, 4 runs (99 to 102 atoms): 1,386 to 2,707 s each on 16 vCPUs (AMD EPYC, Intel Xeon).", "r²SCAN response to a field in VASP (again, by damped steps, as the Born charges had missed their sum rule), 4 runs (99 to 102 atoms): 1,518 to 4,916 s each on 16 vCPUs (AMD EPYC, Intel Xeon).", "r²SCAN+rVV10 force constants in VASP, 4 runs (99 to 102 atoms): 758 to 1,797 s each on 16 vCPUs (AMD EPYC).", "r²SCAN+rVV10 elastic constants in VASP, 6 runs (99 to 102 atoms): 1,521 to 2,705 s each on 16 vCPUs (AMD EPYC, Intel Xeon).", "HSE06 levels in VASP, 4 runs (99 to 102 atoms): 212 to 267 s each on 16 vCPUs (AMD EPYC, Intel Xeon).", "r²SCAN optical spectrum in VASP, 4 runs (99 to 102 atoms): 696 to 965 s each on 16 vCPUs (AMD EPYC, Intel Xeon).", "melt and quench on the learned potential PET-MAD-S 1.6, 3 runs (99 to 102 atoms): 4,370 to 5,298 s each on 4 vCPUs (Intel Xeon)."]}